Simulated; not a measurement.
{"material": "amorphous Si₈₄Ba₆Al₅B₅ oxynitride with 80% N", "nominal_atomic_percent": {"Al": 2.13, "B": 2.13, "Ba": 2.55, "N": 45.96, "O": 11.49, "Si": 35.74}, "how_its_cells_were_made": "The learned potential PET-MAD-S 1.6 cooled 6 melts of about 101 atoms (starting temperature 4000 to 4400 K) at 110 to 120 K/ps, with its pressure corrected to DFT's, to 45% of their starting temperature, and then to 300 K in a few ps. VASP, in r²SCAN+rVV10 without spin, then relaxed each glass's atoms and volume at 0 K. Springs kept the hot anions from pairing. So fast a quench leaves more disorder than a real glass has, and the composition may really crystallise or unmix.", "cell": "Number 1 of 6. One cell's values scatter about the glass's.", "atoms_in_the_cell": {"Al": 2, "B": 2, "Ba": 3, "N": 46, "O": 12, "Si": 36}, "structure": {"method": "A learned potential's quench, last relaxed in r²SCAN+rVV10 by our DFT code.", "cubic_cell_side_angstrom": 10.748, "positions_angstrom": {"Al": [[9.38, 3.77, 4.91], [5.56, 6.25, 4.12]], "B": [[1.48, 1.3, 10.17], [1.54, 8.47, 7.5]], "Ba": [[4.43, 7.14, 7.04], [10.36, 1.38, 7.59], [7.89, 8.85, 2.97]], "N": [[7.38, 0.67, 2.91], [2.17, 0.57, 6.6], [6.16, 2.71, 6.92], [5.41, 4.71, 5.22], [4.33, 1.15, 0.97], [1.04, 8.99, 6.25], [0.95, 8.79, 1.42], [6.05, 10.42, 0.09], [1.11, 6.41, 2.93], [6.51, 5.97, 2.61], [9.65, 7.06, 6.01], [9.12, 9.76, 6.45], [5.95, 4.94, 0.03], [0.08, 3.65, 3.66], [3.89, 7.13, 4.09], [4.94, 9.94, 2.87], [1.61, 6.85, 10.47], [4.38, 6.95, 9.6], [5.77, 2.37, 9.53], [2.04, 2.02, 2.91], [9.84, 1.85, 1.75], [1.55, 3.18, 5.82], [1.79, 0.06, 9.41], [8.28, 4.04, 9.31], [1.25, 2.57, 9.64], [4.57, 0.39, 7.79], [4.03, 9.52, 5.52], [3.42, 9.28, 0.3], [3.4, 2.77, 7.93], [7.7, 5.27, 6.78], [8.39, 5.73, 1.02], [4.97, 2.31, 3.25], [9.97, 5.75, 9.18], [1.38, 0.71, 0.79], [3.06, 4.37, 3.81], [2.81, 8.88, 7.97], [2.26, 9.53, 3.86], [1.27, 5.9, 5.31], [1.7, 5.01, 8.12], [8.35, 3.54, 2.79], [8.99, 5.65, 4.1], [10.39, 8.34, 4.03], [10.08, 4.23, 6.7], [6.68, 7.84, 0.51], [6.16, 0.53, 5.29], [5.56, 4.78, 8.32]], "O": [[7.61, 0.72, 7.53], [10.4, 4.29, 0.81], [7.86, 9.28, 9.02], [3.4, 4.35, 10.09], [6.83, 7.17, 5.04], [3.2, 7.04, 1.49], [0.73, 7.54, 8.06], [0.09, 10.74, 3.18], [8.45, 2.34, 5.47], [6.33, 9.22, 6.99], [3.93, 2.29, 5.42], [7.22, 2.14, 0.76]], "Si": [[1.67, 3.32, 4.07], [4.63, 10.15, 1.11], [10.16, 8.65, 5.81], [9.28, 4.94, 10.52], [0.59, 1.16, 2.18], [0.76, 9.25, 3.09], [3.29, 7.54, 10.65], [9.04, 4.89, 7.92], [7.81, 9.82, 7.43], [6.72, 6.2, 0.89], [0.98, 4.69, 6.54], [10.63, 6.6, 4.39], [8.03, 5.21, 2.66], [1.52, 7.12, 1.44], [5.23, 10.32, 6.4], [6.18, 4.4, 6.76], [8.12, 1.91, 2.12], [10.03, 3.48, 2.18], [6.84, 9.07, 10.25], [7.2, 1.61, 6.18], [2.3, 9.91, 5.58], [2.36, 3.64, 9.03], [0.86, 6.28, 9.04], [2.47, 6.02, 3.99], [4.65, 5.34, 9.71], [8.19, 6.39, 5.56], [4.97, 2.07, 8.06], [6.58, 3.91, 9.54], [2.89, 10.54, 8.1], [3.86, 8.9, 3.9], [2.73, 2.18, 6.48], [5.9, 1.4, 0.14], [1.81, 9.92, 0.26], [3.63, 1.92, 2.29], [5.87, 0.71, 3.59], [4.45, 3.51, 4.47]]}}, "density": {"method": "The volume that VASP's r²SCAN+rVV10 gave after the learned potential's quench.", "known_error": "It was 4% from the measured density (root mean square) in 45 oxide glasses and dense films.", "g_per_cm3": 3.12}, "thermal_conductivity": {"method": "Calculated by the harmonic theory of Allen and Feldman, in r²SCAN+rVV10 without spin, by our plane-wave PAW DFT code. That relaxed the cell's atoms again at its volume, to 0.003 eV/Å, and found its force constants by perturbation theory, at 500 eV and Γ. They were interpolated to 4×4×4 wavevectors, with the long-ranged forces of the Born charges. A mode's diffusivity sums its couplings to the others by the heat flux, and we gave that sum's delta function a Gaussian's standard deviation of 1.7 meV, which is four spacings of the lower half of the modes. The modes have Bose–Einstein statistics, and the structure is frozen at every temperature. Anharmonicity, the long free paths of sound waves, any electrons' heat and a film's interfaces are left out.", "known_error": "It usually reads low, and it failed its check on films. For about 55 bulk oxide glasses at room temperature, it gave a median 0.8 of the measured value, and 0.65 to 1.1 for eight in ten. About a quarter of those were measured as diffusivities, which we multiplied by our own heat capacities. For 19 oxide and nitride films the median was 0.8 too, but that range was 0.5 to 1.6, and it predicted the changes between one laboratory's films no better than assuming none. In–Zn and In–Ga–Zn oxides read 0.45 to 0.75, and no oxide of Hf or Zr could be checked. Other temperatures are nearly unchecked, and the cold values can be much lower still, as Si₃N₄'s was at 100 K.", "at_300_k_w_per_m_k": 1.08, "along_x_y_and_z_at_300_k_w_per_m_k": [1.05, 1.04, 1.16], "by_temperature_w_per_m_k": {"100 K": 0.392, "150 K": 0.64, "200 K": 0.832, "250 K": 0.976, "300 K": 1.08, "400 K": 1.23, "500 K": 1.31, "600 K": 1.37}}, "dielectric_response": {"method": "Perturbation theory in r²SCAN+rVV10 by our DFT code, on a shifted 2×2×2 mesh, with the ions' part from the harmonic modes at Γ. One soft mode can dominate that part in a cell.", "known_error": "These weren't themselves checked against measurements. In 356 oxide cells both constants were a median 2% above those of a method in VASP, whose static constant erred by about 25% against measured oxides. That one was 1.6 to 1.8 times too high for five of nine films with much La or Zr, and only 0.4 to 0.6 of the four highest measured constants, those of Nb₂O₅, SrTa₂O₆, LaLuO₃ and a bismuth borate.", "electronic_dielectric_constant": 3.7, "static_dielectric_constant": 8.08, "mean_born_charges_e": {"Al": 2.85, "B": 1.92, "Ba": 2.71, "N": -2.36, "O": -1.97, "Si": 3.18}}, "run_times": ["r²SCAN+rVV10 relaxation, perturbation theory with a field and Allen–Feldman sums in our DFT code (101 atoms): 370 s on 16 vCPUs (AMD EPYC)."]}